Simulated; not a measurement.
{"formula": "Sr2FeWO6", "space_group": "P-1", "property": "orbital make-up of the electronic states", "method": {"name": "r²SCAN+U (U = 2.5 eV on Fe and 3 eV on W), with Löwdin's projections of the states", "program": "our DFT code", "known_error": "In our tests on eleven compounds of Cr to Ni, VASP's U, which acts on other orbitals than our DFT code's, gave the d states 1 to 9 points more of the valence edge, in one made the lowest empty state another band's, and moved the d states' centre up by up to 0.4 eV and the anion's p down by up to 0.6 in the five where those were compared, while another choice of orbitals often changes a share by 10 to 60% of itself."}, "notes": ["Our DFT code projects the states on free atoms' orbitals, made orthogonal by Löwdin's method, and our own script averages over energy, so counts and shares are approximate.", "A shell's centre is the mean energy of the middle 80% of its filled states, over all its element's atoms, and its marks are the means around their 10% and 90% points. Its count includes its share of the bonds, so a formally empty shell has one too.", "What a shell has below the lowest energy that is counted, as in the 2s bands of N, O and F, is left out, so its count can be short.", "Energies are from the valence-band top, and states are counted down to −12 eV. A shell may have gaps between its marks, so its centre is a mean and needn't be a level. Weight in a distant band can pull a mark far out, and the centre too.", "The U lowers the filled states of the shell that it acts on and raises the empty ones, so these figures depend on its size.", "The shares of the highest filled and the lowest empty state are means over any states that are degenerate with them. Those within 0.3 eV can differ, since a flatter band nearby can outweigh that state.", "The rest of the states lies in shells that aren't named, such as most elements' outer s, or in no orbital, as between the atoms. Most metals' empty p shells aren't projected on, so their neighbours' counts and shares take in part of that weight.", "The empty d shell of Sr is projected on for the shares, and not for the counts.", "The d shell of Sr is wide enough to take in part of the neighbours' states, so its weight in the filled states can be too high.", "These states are calculated without spin–orbit coupling, which would split W 5d.", "The remaining notes are on the crystal's structure and ground state.", "In our tests on oxides, the gap in r²SCAN with a U missed measured ones by 0.5 eV on average, and was about as often too wide as too narrow.", "r²SCAN+U can choose the wrong magnetic order, or give one to a crystal that really has none."], "caution": "The crystal's structure or ground state is in some doubt; see the notes after the results.", "structure": {"cell": {"a": 5.578, "b": 5.693, "c": 9.709, "alpha": 89.21, "beta": 73.24, "gamma": 60.29}, "sites": [["Sr", "2i", 0.2516, 0.3795, 0.1265], ["Sr", "2i", 0.2516, 0.8745, 0.6219], ["Fe", "1a", 0, 0, 0], ["Fe", "1g", 0, 0.5, 0.5], ["W", "2i", 0.495, 0.2479, 0.7515], ["O", "2i", 0.211, 0.1439, 0.8463], ["O", "2i", 0.2294, 0.6526, 0.3475], ["O", "2i", 0.2659, 0.5912, 0.8802], ["O", "2i", 0.287, 0.0929, 0.3793], ["O", "2i", 0.2732, 0.4173, 0.6194], ["O", "2i", 0.299, 0.9139, 0.1165]], "relaxed_in": "r²SCAN+U (U = 2.5 eV on Fe and 3 eV on W)", "starting_structure": "a calculated one from the Materials Project"}, "values": {"filled_shells": {"Fe 3d": {"electrons_per_atom": 6.1, "centre_eV": -3.5, "lower_mark_eV": -6.3, "upper_mark_eV": -0.4}, "W 5d": {"electrons_per_atom": 3.0, "centre_eV": -6.01, "lower_mark_eV": -7.0, "upper_mark_eV": -4.3}, "O 2p": {"electrons_per_atom": 5.1, "centre_eV": -4.04, "lower_mark_eV": -6.5, "upper_mark_eV": -2.2}}, "shares_within_0.3_eV_of_the_valence_band_top_percent": {"Fe 3d": 83, "O 2p": 11, "W 5d": 4, "Sr 4d": 1, "the rest": 1}, "shares_within_0.3_eV_of_the_conduction_band_bottom_percent": {"W 5d": 57, "O 2p": 20, "Fe 3d": 13, "Sr 4d": 6, "the rest": 4}, "shares_of_the_highest_filled_state_percent": {"Fe 3d": 84, "O 2p": 12, "W 5d": 3, "the rest": 1}, "shares_of_the_lowest_empty_state_percent": {"W 5d": 60, "Fe 3d": 15, "O 2p": 14, "Sr 4d": 8, "the rest": 4}}, "ground_state": {"method": "r²SCAN+U", "program": "our DFT code", "energy_above_hull_meV_per_atom": 0, "magnetic_order": "antiferromagnetic"}, "notes_on_the_results": {"notes": ["The remaining notes are on the crystal's structure and ground state.", "The lowest calculated mixture of competing phases rests on the fitted energy of Fe, with which that metal's compounds are usually off by 0.1 eV for each of its atoms, and seldom by over 0.3. Alloys and other metal-rich compounds of Fe are left out in r²SCAN+U, and one of them might lower the mixture.", "The electrons with a U may settle in several states, and this is the lowest that a search found in this cell."]}, "run_times": {"this_property": ["Our DFT code, r²SCAN+U single point with density of states, 2 runs (40 atoms, 45 k-points, 360-point k-mesh for the density of states, spin-polarised): 5.7 to 7.3 min each on 16 vCPUs (AMD EPYC).", "Of these, the runs added for the analysis of the shells (methods run: r²SCAN+U) used 1.9 vCPU-hours.", "Of these, the runs added for the analysis of the band edges (methods run: r²SCAN+U) used 91 vCPU-minutes.", "A calculation may also rest on runs that weren't added for it."]}}